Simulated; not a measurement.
{"formula": "La4Sn2N", "space_group": "I4/mmm", "property": "electric field gradients and quadrupole couplings", "method": {"name": "r²SCAN", "program": "dft", "known_error": "In our tests on 74 crystals, 83 quadrupole couplings of various elements lay typically 10% from the measured ones, and within 25% four times in five, though small ones can be far off."}, "notes": ["The gradients are for atoms at rest. Vzz is the tensor's principal value of largest size. A coupling is the size of eQVzz/h, for the isotope's tabulated quadrupole moment Q (Stone, IAEA, INDC(NDS)-0833, 2021). A site's number counts its element's sites in the structure's order.", "Spin–orbit coupling is left out, which can move the gradients at and beside Sn. In our tests it moved some heavy elements' by next to nothing, and Bi's in Bi₂Se₃ by over half."], "caution": "Some of these results are doubtful; see the notes after them.", "values": {"sites": {"La1": {"Vzz_1e21_V_per_m2": -28.5, "asymmetry": 0.25, "isotope": "139La", "quadrupole_coupling_size_MHz": 142, "highest_NQR_line_MHz": 30.3}, "La2": {"Vzz_1e21_V_per_m2": -6.55, "asymmetry": 0.0, "isotope": "139La", "quadrupole_coupling_size_MHz": 32.6, "highest_NQR_line_MHz": 6.99}, "Sn": {"Vzz_1e21_V_per_m2": -6.09, "asymmetry": 0.0}, "N": {"Vzz_1e21_V_per_m2": 4.12, "asymmetry": 0.0, "Vzz_axis": "along c", "isotope": "14N", "quadrupole_coupling_size_MHz": 2.03, "highest_NQR_line_MHz": 1.53}}}, "structure": {"cell": {"a": 4.999, "c": 17.006}, "sites": [["La", "4c", 0, 0.5, 0], ["La", "4e", 0, 0, 0.1659], ["Sn", "4e", 0, 0, 0.3601], ["N", "2a", 0, 0, 0]], "relaxed_in": "r²SCAN", "starting_structure": "a calculated one from the Alexandria database"}, "ground_state": {"method": "r²SCAN", "program": "dft", "energy_above_hull_meV_per_atom": 30, "magnetic_order": "none"}, "notes_on_the_results": {"notes": ["By Löwdin's projections, N's p orbital along the axis of Vzz holds 1.29 electrons, and the two across it 1.40 each on average. These counts move charge from anions to cations, so they compare only between sites with like neighbours, and to about 0.03 electron. In our tests an imbalance of under 0.2 electron followed the gradient poorly.", "At La1, La2 and Sn, a coarser mesh of k-points may change the gradient by up to a quarter, or by 0.04 × 10²¹ V/m² where it is small."]}, "run_times": {"this_property": ["r²SCAN single point with electric field gradients (7 atoms, 1,944 k-points): 14 s on 16 vCPUs (AMD EPYC).", "r²SCAN single point with electric field gradients (7 atoms, 972 k-points): 21 s on 4 vCPUs (AMD EPYC).", "r²SCAN single point (7 atoms, 392 k-points): 17 s on 4 vCPUs (AMD EPYC).", "Together these used 6.3 vCPU-minutes."]}}